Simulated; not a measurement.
{"formula": "ZrTaN3", "space_group": "Pnma", "property": "spin–orbit splittings at the band edges", "method": {"name": "r²SCAN with spin–orbit coupling", "program": "dft", "known_error": "In our tests on 11 semiconductors with no atom heavier than tellurium, r²SCAN's split-off energies were typically 5% under the measured ones (in Carrier and Wei, arXiv:cond-mat/0403409), while its gaps are usually too narrow, and its spin splittings have had only one test against measurement (Sakano et al., arXiv:1205.3005)."}, "notes": ["The bands, and so the gap, were made self-consistent with spin–orbit coupling, with no atom moved.", "The crystal has an inversion, which with time reversal keeps every level twofold, so no band's spins are split.", "Coordinates of k are in the reciprocal axes of the conventional cell."], "caution": "The crystal's structure or ground state is in some doubt; see the notes after the results.", "values": {"r²SCAN_gap_without_the_coupling_eV": 0.16, "r²SCAN_gap_with_the_coupling_eV": 0.18, "valence_top_at": "Γ", "conduction_bottom_at": "near k = (0.13, 0, 0)", "valence_spin_splitting_meV": 0, "valence_spin_splitting_coefficient_α_eV_Å": 0, "conduction_spin_splitting_meV": 0, "conduction_spin_splitting_coefficient_α_eV_Å": 0}, "structure": {"cell": {"a": 5.736, "b": 3.095, "c": 12.09}, "sites": [["Zr", "4c", 0.158, 0.25, 0.2024], ["Ta", "4c", 0.2552, 0.25, 0.9499], ["N", "4c", 0.0323, 0.25, 0.3996], ["N", "4c", 0.1432, 0.25, 0.785], ["N", "4c", 0.3717, 0.25, 0.562]], "relaxed_in": "r²SCAN", "starting_structure": "a calculated one from the Alexandria database"}, "ground_state": {"method": "r²SCAN", "program": "dft", "energy_above_hull_meV_per_atom": 54, "magnetic_order": "none"}, "notes_on_the_results": {"notes": ["Without the coupling, neither edge is a threefold level that lies clear of the other bands, so no split-off energy is given.", "The remaining notes are on the crystal's structure and ground state.", "In r²SCAN, a gap as narrow as this crystal's is often half the real one, or less."]}, "run_times": {"this_property": ["r²SCAN+SOC single point with band energies (20 atoms, 80 k-points, with a search for the band edges over many further k-points): 24 s on 16 vCPUs (AMD EPYC)."]}}